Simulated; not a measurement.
{"material": "Fd-3m LiGa(111) on Fm-3m Co₂MnSi(111)", "family": "joints between two conductors", "design": {"substrate": "Co2MnSi", "film": "LiGa", "fit": 1}, "method": "One abrupt interface between two stoichiometric slabs in vacuum, at 0 K, with the film strained to the substrate. Indices are on the axes of each space group's standard setting. Each crystal was relaxed beforehand in r²SCAN+rVV10 in VASP. The learned potential PET-MAD ranked its faces and endings, and with D3 chose the arrangement, and but for magnetic metals and some other magnets set the film's thinning and inner displacements and each slab's far face, which DFT holds as they are. r²SCAN+rVV10 in our DFT code (PAW, 480 eV, dipole correction) relaxed up to 6 Å on each side of the interface, and the same atoms of each slab alone, for up to three pairs of endings. The values are those of the pair with the highest work of separation less the cost of its two cuts, which is the potential's less what the bare slabs gain in DFT.", "check_against_measurements": {"summary": "The works were compared with published values for 30 pairs. The 6 pairs of solid elements, whose values rest on estimated surface energies, were 0.27 J/m² off (root mean square), but the 24 of a metal on a carbide, nitride or boride, mostly measured as liquid drops and then raised by 28% (the median by which the solid metals' calculated surface energies exceed their liquids' measured surface tensions), were 1.3 J/m² too high on average, and their differences hardly beat predicting none (1.15 against 1.26 J/m²). The work functions of 41 faces, nearly all of elements, were 0.31 eV off, and 0.11 eV too low on average. Works between other compounds, and the distance, are unchecked. About a fifth of the library was added after this comparison: most of its magnets, ordered alloys and semimetals, every crystal of over 24 atoms, and those with Pr, Nd or a noble gas.", "properties": {"work of separation": {"bar": "missed, with an error in a change of 1.18 J/m², against a bar of 0.45 and 1.44 for predicting no change", "least_change_taken_as_resolved": "1.45 J/m²"}, "contact potential": {"bar": "missed, with an error in a change of 0.41 eV, against a bar of 0.30 and 0.82 for predicting no change", "least_change_taken_as_resolved": "0.45 eV"}}}, "warnings": ["Nothing tests how far the two crystals would react in time, or whether this interface could be grown. Other faces, endings or oxygen contents can give very different values."], "caution": "Some of these results are doubtful; see the notes after them.", "substrate": {"formula": "Co2MnSi", "space_group": "Fm-3m", "lattice_lengths_A": [5.573, 5.573, 5.573], "face": "(111)", "cells_in_the_ending": 1, "outer_planes_before_relaxing": "Co, Mn at 0.8 Å, Co at 1.6 Å, Si at 2.4 Å", "on_the_relaxed_bare_face": "each element's outermost atom lies at a depth of 0.0 Å for Co, 0.8 Å for Mn and 2.3 Å for Si", "bare_work_function_eV": 3.93}, "film": {"formula": "LiGa", "space_group": "Fd-3m", "lattice_lengths_A": [6.139, 6.139, 6.139], "face": "(111)", "cells_in_the_ending": 1, "outer_planes_before_relaxing": "Li, Ga at 0.9 Å, Ga at 1.8 Å, Li at 2.7 Å", "on_the_relaxed_bare_face": "each element's outermost atom lies at a depth of 0.0 Å for Li and 1.0 Å for Ga", "note": "The lattice lengths are the unstrained crystal's, and the bare levels the strained film's.", "bare_work_function_eV": 3.22}, "fit": "3 cells of LiGa(111) on 4 of Co₂MnSi(111), with [11-2] along [10-1], in 53.8 Å² and 112 atoms; the film is strained by +4.8% and +4.8% in the plane and −0.8% along its normal", "values": {"work_of_separation_J_per_m2": 3.11, "shortest_distance_across_A": 2.32, "contact_potential_eV": -0.71}, "standard_errors": {}, "definitions": {"work_of_separation_J_per_m2": "The energy to part the interface into two relaxed slabs, with the film still strained.", "shortest_distance_across_A": "The shortest distance between an atom of the substrate and one of the film.", "contact_potential_eV": "The film's work function less the substrate's, on the bare faces that join."}, "search": ["the learned potential PET-MAD, with D3's dispersion, relaxed 30 placings of 3 pairs of endings, and has a work of separation of 3.34 J/m² for this one", "Co₂MnSi ends, before relaxing and in one cell of its face, in Co, Mn at 0.8 Å, Co at 1.6 Å, Si at 2.4 Å", "LiGa ends, before relaxing and in one cell of its face, in Li, Ga at 0.9 Å, Ga at 1.8 Å, Li at 2.7 Å", "the potential has no spin, and was given Ni in place of Co", "in the search, ferromagnetic Co₂MnSi kept its bulk's structure throughout"], "other_endings": ["in the same DFT with Co₂MnSi ending in Mn, Co at 0.8 Å, Si at 1.6 Å, Co at 2.4 Å, which ranks 0.69 J/m² behind: contact potential −0.92 eV and work of separation 2.34 J/m², with a bare work function of 4.14 eV for Co₂MnSi and Li–Si nearest across (its joined cell's furthest atom, of Li, moved 2.50 Å; less sure, for a rearranged joined cell and an unsettled relaxation)", "in the same DFT with Co₂MnSi ending in Si, Co at 0.8 Å, Mn at 1.6 Å, Co at 2.4 Å, which ranks 0.95 J/m² behind: contact potential −1.99 eV and work of separation 1.88 J/m², with a bare work function of 5.21 eV for Co₂MnSi and Li–Co nearest across (its joined cell's furthest atom, of Li, moved 1.70 Å; less sure, for a rearranged joined cell)"], "bonding": "shortest distance across 2.32 Å (Li–Co, the film's atom first); contacts within 1.17 times their covalent radii and 0.7 Å of both atoms' shortest: Li–Co 20.4 per nm² at 2.32–2.96 Å, Ga–Co 26.0 per nm² at 2.34–2.87 Å, Ga–Mn 14.9 per nm² at 2.53–2.93 Å, Li–Mn 13.0 per nm² at 2.65–3.01 Å", "structure": {"cell_A": [[7.881, 0.0, 0.0], [-3.941, 6.826, 0.0], [0.0, 0.0, 40.32]], "symbols": "Si Co Mn Co Si Co Mn Co Si Co Mn Co Si Co Mn Co Si Co Mn Co Si Co Mn Co Si Co Mn Co Si Co Mn Co Si Co Mn Co Si Co Mn Co Si Co Mn Co Si Co Mn Co Si Co Mn Co Si Co Mn Co Si Co Mn Co Si Co Mn Co Li Ga Ga Li Li Ga Ga Li Li Ga Ga Li Li Ga Ga Li Li Ga Ga Li Li Ga Ga Li Li Ga Ga Li Li Ga Ga Li Li Ga Ga Li Li Ga Ga Li Li Ga Ga Li Li Ga Ga Li", "substrate_atoms": 64, "positions_from_the_learned_potential_A": [[1.97, 1.14, 6.98], [0.0, 2.28, 7.78], [0.0, 0.0, 8.59], [1.97, 1.14, 9.39], [0.0, 2.28, 10.2], [0.0, 0.0, 11.0], [1.97, 1.14, 11.8], [0.0, 2.28, 12.61], [0.0, 0.0, 13.41], [1.97, 1.14, 14.22], [-0.0, 2.28, 15.02], [0.0, 0.0, 15.83], [1.97, 1.14, 16.63], [-0.0, 2.28, 17.44], [0.0, 0.0, 18.24], [1.97, 1.14, 19.04], [-0.0, 4.55, 6.98], [-1.97, 5.69, 7.78], [-1.97, 3.41, 8.59], [-0.0, 4.55, 9.39], [-1.97, 5.69, 10.2], [-1.97, 3.41, 11.0], [-0.0, 4.55, 11.8], [-1.97, 5.69, 12.61], [-1.97, 3.41, 13.41], [-0.0, 4.55, 14.22], [-1.97, 5.69, 15.02], [-1.97, 3.41, 15.83], [-0.0, 4.55, 16.63], [-1.97, 5.69, 17.44], [-1.97, 3.41, 18.24], [-0.0, 4.55, 19.04], [5.91, 1.14, 6.98], [3.94, 2.28, 7.78], [3.94, 0.0, 8.59], [5.91, 1.14, 9.39], [3.94, 2.28, 10.2], [3.94, 0.0, 11.0], [5.91, 1.14, 11.8], [3.94, 2.28, 12.61], [3.94, 0.0, 13.41], [5.91, 1.14, 14.22], [3.94, 2.28, 15.02], [3.94, 0.0, 15.83], [5.91, 1.14, 16.63], [3.94, 2.28, 17.44], [3.94, 0.0, 18.24], [5.91, 1.14, 19.04], [3.94, 4.55, 6.98], [1.97, 5.69, 7.78], [1.97, 3.41, 8.59], [3.94, 4.55, 9.39], [1.97, 5.69, 10.2], [1.97, 3.41, 11.0], [3.94, 4.55, 11.8], [1.97, 5.69, 12.61], [1.97, 3.41, 13.41], [3.94, 4.55, 14.22], [1.97, 5.69, 15.02], [1.97, 3.41, 15.83], [3.94, 4.55, 16.63], [1.97, 5.69, 17.44], [1.97, 3.41, 18.24], [3.94, 4.55, 19.04], [-1.24, 4.63, 33.34], [4.01, 4.63, 32.38], [5.32, 2.35, 31.68], [-1.25, 4.62, 30.65], [4.0, 4.62, 29.71], [5.32, 2.35, 28.89], [-1.25, 4.62, 27.97], [4.01, 4.62, 27.09], [5.32, 2.35, 26.22], [-1.25, 4.62, 25.35], [3.96, 4.6, 24.52], [5.74, 3.13, 23.33], [-0.24, 5.48, 21.68], [3.97, 4.5, 21.79], [-1.86, 3.24, 20.7], [3.93, 2.07, 20.01], [6.64, 0.07, 33.34], [4.01, 0.08, 32.38], [1.38, 4.63, 31.68], [6.63, 0.07, 30.65], [4.0, 0.07, 29.71], [1.38, 4.62, 28.89], [6.63, 0.07, 27.97], [4.01, 0.07, 27.09], [1.38, 4.62, 26.22], [6.63, 0.07, 25.35], [4.01, 0.04, 24.33], [1.52, 4.47, 23.46], [5.9, 0.49, 22.3], [1.93, 5.8, 19.87], [1.86, 3.39, 20.68], [0.02, 2.21, 19.7], [2.7, 2.35, 33.34], [0.07, 2.35, 32.38], [1.38, 0.08, 31.68], [2.69, 2.35, 30.65], [0.06, 2.35, 29.71], [1.38, 0.07, 28.89], [2.69, 2.35, 27.97], [0.07, 2.35, 27.09], [1.38, 0.07, 26.22], [2.69, 2.35, 25.35], [0.1, 2.31, 24.61], [-2.8, 6.69, 23.4], [2.92, 1.98, 22.72], [0.11, 2.38, 22.19], [-1.95, 5.73, 19.79], [0.13, 0.14, 20.78]], "relaxed_positions_A": [[1.97, 1.14, 6.98], [0.0, 2.28, 7.78], [0.0, 0.0, 8.59], [1.97, 1.14, 9.39], [0.0, 2.28, 10.2], [0.0, 0.0, 11.0], [1.97, 1.14, 11.8], [0.0, 2.28, 12.61], [0.0, 0.0, 13.41], [1.97, 1.14, 14.22], [-0.0, 2.27, 15.01], [0.0, -0.01, 15.81], [1.97, 1.14, 16.64], [-0.0, 2.27, 17.38], [0.0, -0.03, 18.24], [1.97, 1.17, 19.0], [0.0, 4.55, 6.98], [-1.97, 5.69, 7.78], [-1.97, 3.41, 8.59], [0.0, 4.55, 9.39], [-1.97, 5.69, 10.2], [-1.97, 3.41, 11.0], [0.0, 4.55, 11.8], [-1.97, 5.69, 12.61], [-1.97, 3.41, 13.41], [0.0, 4.55, 14.22], [-1.97, 5.69, 15.0], [-1.97, 3.42, 15.82], [0.0, 4.54, 16.65], [-1.97, 5.68, 17.37], [-1.98, 3.42, 18.24], [0.01, 4.54, 19.1], [5.91, 1.14, 6.98], [3.94, 2.28, 7.78], [3.94, 0.0, 8.59], [5.91, 1.14, 9.39], [3.94, 2.28, 10.2], [3.94, 0.0, 11.0], [5.91, 1.14, 11.8], [3.94, 2.28, 12.61], [3.94, 0.0, 13.41], [5.91, 1.14, 14.22], [3.94, 2.28, 15.03], [3.94, -0.0, 15.82], [5.91, 1.14, 16.65], [3.94, 2.27, 17.44], [3.94, 0.0, 18.24], [5.92, 1.2, 19.04], [3.94, 4.55, 6.98], [1.97, 5.69, 7.78], [1.97, 3.41, 8.59], [3.94, 4.55, 9.39], [1.97, 5.69, 10.2], [1.97, 3.41, 11.0], [3.94, 4.55, 11.8], [1.97, 5.69, 12.61], [1.97, 3.41, 13.41], [3.94, 4.55, 14.22], [1.97, 5.69, 15.02], [1.97, 3.42, 15.82], [3.94, 4.54, 16.67], [1.97, 5.69, 17.4], [1.98, 3.42, 18.22], [3.92, 4.51, 19.2], [-1.22, 4.65, 33.41], [4.03, 4.65, 32.44], [5.34, 2.38, 31.74], [-1.23, 4.65, 30.71], [4.02, 4.65, 29.77], [5.34, 2.37, 28.96], [-1.23, 4.65, 28.03], [4.03, 4.65, 27.15], [5.34, 2.37, 26.28], [-1.23, 4.65, 25.41], [3.95, 4.62, 24.55], [5.74, 3.14, 23.42], [-0.26, 5.52, 21.7], [3.98, 4.52, 21.83], [-1.85, 3.25, 20.77], [3.92, 2.1, 20.08], [6.66, 0.1, 33.41], [4.03, 0.1, 32.44], [1.4, 4.65, 31.74], [6.65, 0.1, 30.71], [4.02, 0.1, 29.77], [1.4, 4.65, 28.96], [6.65, 0.1, 28.03], [4.03, 0.1, 27.15], [1.4, 4.65, 26.28], [6.65, 0.1, 25.41], [4.04, 0.06, 24.38], [1.5, 4.49, 23.5], [5.9, 0.56, 22.28], [1.93, 5.84, 19.87], [1.85, 3.44, 20.75], [0.03, 2.22, 19.72], [2.72, 2.38, 33.41], [0.09, 2.38, 32.44], [1.4, 0.1, 31.74], [2.71, 2.37, 30.71], [0.08, 2.37, 29.77], [1.4, 0.1, 28.96], [2.71, 2.37, 28.03], [0.09, 2.37, 27.15], [1.4, 0.1, 26.28], [2.71, 2.37, 25.41], [0.13, 2.34, 24.66], [-2.75, 6.71, 23.46], [2.91, 2.03, 22.76], [0.13, 2.39, 22.22], [-1.95, 5.75, 19.78], [0.15, 0.13, 20.88]], "largest_force_eV_per_A": 0.049}, "notes_on_the_results": {"warnings": ["The joined cell has rearranged, moving an atom of Ga in LiGa by 2.9 Å, and another search could end elsewhere."]}, "run_times": ["structure search with the learned potential PET-MAD and D3 (112 atoms): 272 s on 16 vCPUs (AMD EPYC).", "r²SCAN+rVV10 relaxation of a slab in our DFT code, 9 runs (48 to 112 atoms): 92 to 4,121 s each on 16 vCPUs (AMD EPYC, Intel Xeon).", "r²SCAN+rVV10 single point of a slab in our DFT code, 3 runs (112 atoms): 360 to 527 s each on 60 vCPUs (AMD EPYC).", "r²SCAN+rVV10 single point of a slab in our DFT code, 4 runs (48 to 64 atoms): 33 to 440 s each on 16 vCPUs (AMD EPYC)."]}